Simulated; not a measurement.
{"formula": "NbO2", "space_group": "P2_1/c", "property": "point defect", "of": {"defect": "F on O's site", "site": ["O", "4e", 0.4045, 0.1997, 0.6083]}, "method": {"name": "HSE06 supercell at one k-point, with the atoms held where r²SCAN left them after a search in PBEsol, and corrected for its size", "program": "VASP 6.6.1, with our DFT code for the band gap and the permittivities, and pydefect 0.10.1 for the correction", "known_error": "Twenty donors' levels were 0.13 eV from measured ones on average, but the eight deeper than 0.1 eV were 0.3 off and the worst 1.2."}, "notes": ["Charges from +1 to −1 were calculated, in a supercell of 72 atoms whose images lie 9.7 Å apart. There, at one mean-value k-point, away from Γ, VASP relaxed nine defect structures with PBEsol, and then, with r²SCAN, the best at each charge that the defect held. A relaxation stops, often at its first step in the second functional, once it is predicted to gain under 4 meV more in the first or 8 meV in the second, and that gain is counted. One that runs out of steps may have up to 50 meV left. The size correction (after Kumagai and Oba) uses a static permittivity of 20 to 34 by axis. Of two sites it is on the one that is lowest at a charge of +1, by 0.44 eV in PBEsol. Its other charges were started only there, and on another site its levels may differ.", "Only the nearest neighbours are listed, so longer bonds may be left out.", "A shallow level's depth isn't the hybrid's own, since the model takes its mass and permittivity from the study in r²SCAN."], "caution": "Some of these results are doubtful; see the notes after them.", "structure": {"cell": {"a": 5.692, "b": 4.845, "c": 5.7, "beta": 116.53}, "sites": [["Nb", "4e", 0.2309, 0.0227, 0.2156], ["O", "4e", 0.1242, 0.7281, 0.404], ["O", "4e", 0.4045, 0.1997, 0.6083]], "relaxed_in": "r²SCAN", "starting_structure": "a calculated one from the Open Quantum Materials Database"}, "values": {"host_band_gap_eV": 1.18, "stable_charges": [1, 0], "further_charges_may_be_stable": true, "transition_levels": [{"charges": "+1/0", "above_valence_band_eV": 1.17, "below_conduction_band_eV": 0.01, "kind": "shallow donor"}]}, "ground_state": {"method": "r²SCAN", "program": "our DFT code", "energy_above_hull_meV_per_atom": 0, "magnetic_order": "none"}, "notes_on_the_results": {"notes": ["VASP then ran HSE06 on two of the defect's structures and on the perfect cell, with the atoms held. Those are the states that were stable in r²SCAN or might become so, and the hybrid hasn't tested any other charge. The valence-band top is the perfect cell's highest level, moved by r²SCAN's step from its k-point to the true top, and the gap of 1.2 eV is HSE06's by our DFT code.", "As the Fermi level rises through the gap, the defect's charge goes from +1 to 0. (+1/0) is shallow: no deeper state of its electron was found, and a hydrogen-like model with a calculated band mass of 0.65 free-electron masses binds it by roughly 0.011 eV. No negative state was found to be stable in the gap.", "Counting from the valence-band top, the study from r²SCAN's energies, in the same gap, has (+1/0) shallow, about 0.011 eV from the conduction-band bottom by a hydrogen-like model.", "At a charge of +1, it has 3 Nb at 2.12 to 2.26 Å, where O had 3 Nb at 1.92 to 2.18 Å.", "In HSE06 some of the charge is in a band at a charge of 0, so that state is left out.", "At a charge of −1 the extra electrons spread widely from each of the search's usual starting structures that settled in PBEsol, whose conduction band lies too low. So four distorted starting structures were relaxed again at a k-point where that band lies 0.30 eV higher. None gave a settled structure with those electrons localised in the gap. A DX centre isn't ruled out.", "These further numbers aren't settled. A state at a charge of 0 isn't counted, since some of the charge is in a band. If it is counted, then by HSE06's own states, at +1 and 0, (+1/0) lies 0.10 eV below the conduction-band bottom. The energy of so spread an electron depends on the cell. At its one k-point, the perfect crystal's lowest empty level lies 0.17 eV above the conduction-band bottom, and the electron gains up to 0.16 eV by exchange with itself.", "Another form of this crystal is 1 meV per atom lower, so this one may be unstable to a distortion that this supercell can't hold.", "The remaining notes are on the crystal's structure and ground state.", "In r²SCAN, a gap as narrow as this crystal's is often half the real one, or less."]}, "run_times": {"this_property": ["Our DFT code, r²SCAN single point (12 atoms, 64 k-points): 7 s on 4 vCPUs (AMD EPYC).", "Our DFT code, HSE06 single point with band energies (12 atoms, 126 k-points, bands at 3 k-points): 90 s on 16 vCPUs (AMD EPYC).", "Our DFT code, r²SCAN single point with band energies (12 atoms, 126 k-points, bands at 4 k-points): 9 s on 4 vCPUs (AMD EPYC).", "Our DFT code, r²SCAN DFPT Γ-point phonons, permittivity and Born charges with their ground state (12 atoms, 160 k-points, further k-points of its own for the field's response): 63 s on 16 vCPUs (AMD EPYC).", "pydefect, finite-size charge corrections, 9 runs: 2 to 3 s each on 4 vCPUs, summing to 24 s.", "Its runs, timed or not, include those on the perfect crystal, and the semilocal search for the defect's structures."]}}